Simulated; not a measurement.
{"formula": "MgSn(BO3)2", "space_group": "R-3", "property": "point defect", "of": {"defect": "Li on Mg's site"}, "method": {"name": "r²SCAN supercell at one k-point, searched from several starting structures in PBEsol, relaxed in VASP, given its energies by single points in our DFT code, corrected for its size, and set against HSE06's band edges", "program": "VASP 6.6.1 for the supercells' structures, with our DFT code for their energies, our DFT code for the band edges and the permittivity, and pydefect 0.10.1 for the correction", "known_error": "Twenty-four acceptors' levels were 0.26 eV from measured ones on average, and mostly too deep, and localised holes were up to 0.8 eV too deep; formation energies were 0.5 eV off for Schottky and Frenkel pairs, nearly all in halides, and a like calculation of neutral oxygen vacancies was 0.8 eV off. All those tests but the oxygen vacancies' had VASP's energies for the supercells, and not our DFT code's. The cells weren't relaxed again in our DFT code, which would usually change the energies only slightly. A capture's relaxation and emission peak are more sensitive to that."}, "notes": ["Charges from +3 to −1 were calculated, in a supercell of 110 atoms whose images lie 10.3 Å apart. There, at one mean-value k-point, away from Γ, VASP relaxed 17 defect structures with PBEsol, and then, with r²SCAN, the best at each charge that the defect held. A relaxation stops, often at its first step in the second functional, once it is predicted to gain under 4 meV more in the first or 8 meV in the second, and that gain is counted. One that runs out of steps may have up to 50 meV left. The size correction (after Kumagai and Oba) uses a static permittivity of 7.4 to 8.4 by axis.", "The remaining notes are on the crystal's structure and ground state.", "The gap in r²SCAN is typically 20 to 30% too narrow, by our tests."], "caution": "Some of these results are doubtful; see the notes after them.", "values": {"host_band_gap_eV": 5.84, "stable_charges": [0, -1], "further_charges_may_be_stable": true, "transition_levels": [{"charges": "0/-1", "above_valence_band_eV": 1.46, "below_conduction_band_eV": 4.38, "kind": "hole localised at the defect"}], "formation_energy_with_fermi_level_at_valence_band_top_eV": {"0": 2.14, "-1": 3.6}, "formation_energy_with_fermi_level_in_mid_gap_eV": 0.68, "growth_for_these_energies": {"favours_the_defect": "most", "chemical_potentials_from_elements_at_0_K_eV": {"Li": -3.12, "Mg": -5.28}, "in_equilibrium_with": ["O₂ gas at 1000 K and 1 bar", "solid SnO₂ from the Materials Project", "solid LiBO₂ from the Materials Project", "solid Li₃B₇O₁₂ from the Materials Project"]}, "unpaired_electrons": {"0": 1, "-1": 0}, "capture_of_a_carrier": {"charge_before": 0, "captures": "electron", "zero_phonon_line_eV": 4.38, "relaxation_energy_eV": 1.21, "mean_phonon_energy_meV": 94, "huang_rhys_factor": 12.9, "classical_barrier_to_nonradiative_capture_eV": 2.07, "emission_peak_if_radiative_eV": 3.17, "emission_width_at_300_K_eV": 0.82}}, "structure": {"cell": {"a": 4.715, "c": 14.937}, "sites": [["Mg", "3a", 0, 0, 0], ["Sn", "3b", 0, 0, 0.5], ["B", "6c", 0, 0, 0.248], ["O", "18f", 0.0024, 0.2932, 0.2485]], "relaxed_in": "r²SCAN", "starting_structure": "a calculated one from the Materials Project"}, "ground_state": {"method": "r²SCAN", "program": "our DFT code", "energy_above_hull_meV_per_atom": 0, "magnetic_order": "none"}, "notes_on_the_results": {"notes": ["Aligned by the mean electrostatic potential, HSE06's valence-band top lies 0.89 eV below r²SCAN's, and its conduction-band bottom 0.25 eV above r²SCAN's, whose gap is 4.70 eV with the supercell's settings. These values leave out spin–orbit coupling, which hardly changes the ground state's gap. Unless it is said below, a deep level stays put while those edges move, so its depth changes by that edge's shift.", "The formation energies and levels are from single points in our DFT code with r²SCAN, at the same k-point, on the structures that VASP relaxed: the perfect cell's and the defect's at charges of +3, +2, +1, 0 and −1, and also as the trapped hole distorts it. The elements' energies are our DFT code's too, as the chemical potentials are. The structures, the spins, the orbitals that decide which states count and the relaxation that follows a capture are VASP's. So are r²SCAN's own gap and band edges above, and the energy by which the perfect crystal traps a carrier, which therefore compares only roughly with the energies here.", "At the level (0/−1) the hole is localised on a single O (one with 1 B, 1 Li and 1 Sn neighbours). Its energy is taken from the orbital that it empties, in the distorted cell with that orbital filled, since r²SCAN would spread it out, and moves with the valence-band top from r²SCAN to HSE06. It isn't known whether the defect can turn positive, since no starting structure put a second hole into the first one's distortion.", "At a charge of −1, it has 6 O at 2.15 Å, where Mg had 6 O at 2.11 Å. At a charge of 0 the defect has the localised hole. 73% of its orbital is on one O, with 8% on another O nearby. The first O's bond to B, of 1.36 Å, lengthens by 0.05 Å, its bond to Sn, of 2.03 Å, lengthens by 0.15 Å, and its bond to Li, of 2.15 Å, lengthens by 0.24 Å.", "At a charge of 0 the defect can capture an electron from the conduction-band bottom, which frees 4.38 eV. The atoms then move, by 2.1 amu^½ Å in mass-weighted distance, and give 1.21 eV to phonons, so the emission peaks at 3.17 eV. Of that relaxation, 0.35 eV is the correction for the cell's size, mostly for the ions' polarisation beyond it. The motion and its forces are only those within the cell. By the forces that set off that motion, the phonons' mean energy is 94 meV, and so the Huang–Rhys factor is 13. That makes the band 0.80 eV wide at half its height in the cold, and 0.82 eV at 300 K. The two states' parabolas cross 2.1 eV up, which is the classical barrier to capture without light. Any error in HSE06's gap passes into these energies. Stiff modes rule the phonons' mean energy, so the Huang–Rhys factor is a lower bound. The electron is taken from its band's edge, though by this method it first traps itself in this crystal, by 0.64 eV, which would lower the zero-phonon line by as much. In our tests in GaN, this method's emission peaks were 0.15 to 0.9 eV too low.", "At a charge of +1, r²SCAN's own state would be stable. It is left out, since this method can't put a further hole's energy on the same footing as the trapped first one's, so the defect may well turn positive.", "These further numbers aren't settled. A state at a charge of +1 isn't counted, since this method can't put a further, loosely held hole on the same footing as the trapped first one. If it is counted, then by r²SCAN's own states, at +3, +2, +1, 0 and −1, without the trapped one, (+1/0) lies 0.78 eV above the valence-band top.", "By this method a hole also traps itself in the perfect crystal, by 0.70 eV, so no more than the rest of its depth binds it to the defect.", "O₂ is taken as no richer than at 1000 K and 1 bar, and all else is at 0 K. With the Fermi level less than 2.24 eV below the conduction-band bottom its energy is below zero, so it would form until it had pushed the Fermi level back.", "Only the nearest neighbours are listed, so longer bonds may be left out. HSE06 often makes so wide a gap too narrow, by a few tenths of an eV or, in the widest, by over 2 eV, so levels may lie further from one edge or both than is given, and one just inside the true gap may be missed. The edges' error also passes into the formation energies of charged states, and of those with a shallow or localised carrier."]}, "run_times": {"this_property": ["Our DFT code, r²SCAN single point, 8 runs: from 6 s (10 atoms, 100 k-points) to 2.1 min (110 atoms, 1 k-point, spin-polarised, charged cell) on 4 vCPUs, summing to 6.7 min.", "Our DFT code, HSE06 single point with band energies (10 atoms, 4×4×4 k-mesh, bands at 1 k-point): 15 s on 16 vCPUs (AMD EPYC).", "Our DFT code, r²SCAN single point with band energies, 2 runs (10 atoms, 200 k-points): 6 s (bands at 21 k-points) and 8 s (bands at 4 k-points) on 4 vCPUs.", "Our DFT code, r²SCAN DFPT Γ-point phonons, permittivity and Born charges with their ground state (10 atoms, 100 k-points, further k-points of its own for the field's response): 16 s on 16 vCPUs (AMD EPYC).", "pydefect, finite-size charge corrections, 24 runs: 2 to 6 s each on 4 vCPUs, summing to 65 s.", "Its runs, timed or not, include those on the perfect crystal, and any on an element, but not those behind its hull of competing phases."]}}